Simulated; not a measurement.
{"material": "Sb₂Te₃ on WSi₂N₄", "family": "stacked monolayers of unlike semiconductors", "design": {"first": "WSi2N4", "second": "Sb2Te3"}, "what": "The band offsets of one monolayer on another. The barrier for an electron is the second sheet's conduction edge less the first's, and for a hole the first's valence edge less the second's. Where a sheet's two faces are of different elements, the one named last faces the other sheet. A polar sheet's free structure may be given either way up. No sheet's stability was tested. Structures are Cartesian, in Å.", "method": "Each free sheet is relaxed in r²SCAN+rVV10 within its structure type, after a rough relaxation in PBEsol. Its band edges against the vacuum are HSE06's, with r²SCAN's shift by spin–orbit coupling. A slightly strained common cell, relaxed in r²SCAN+rVV10, adds the dipole that joining makes. It stands for a twisted or incommensurate stack, on which the spacing and binding depend. The sheets' mixing of states and screening of each other are left out, as are excitons, and an alloy is one ordered cell. All is in VASP, without spin polarisation.", "check_against_measurements": {"summary": "No barrier for electrons was scored against a measurement in this family. Five between dichalcogenides of Mo, W or Pt were missed by 0.07 eV on average (Baranowski 2017, Li 2021, Catanzaro 2023, Zhao 2024, Zhang 2025). The one that was found for another sheet, from MoS₂ into BN, is converted from two measurements for holes that disagree (Xing 2020, Huberich 2026), and the calculation is 1.3 eV under their mean. The barrier for holes failed its check, mostly through doubtful measurements that it missed by up to 2.8 eV, as from WSe₂ into SnS₂ (Zribi 2019). It was 0.4 to 0.5 eV too small into BN from three dichalcogenides (Ulstrup 2019, Sushko 2020, Magorrian 2022), and 0.4 too large from MoSe₂ into PbI₂ (Xiao 2020). From WS₂ into GaS it is 0.97 eV, against 0.58 for stoichiometric GaS and 0.92 for a sulphur-poor film (Lu 2021). The least change below is a guess from those misses. No binding energy was checked.", "properties": {"barrier for electrons": {"bar": "unchecked", "least_change_taken_as_resolved": "0.6 eV"}}, "failed": {"barrier for holes": "an error in a change of 1.12 eV, against a bar of 0.35 and 1.07 for predicting no change, mostly through three doubtful measurements among nine"}}, "caution": "Some of these results are doubtful; see the notes after them.", "first": {"name": "WSi2N4", "formula": "WSi2N4", "structure_type": "seven planes, like MoSi₂N₄", "edges_against_the_facing_vacuum_eV": {"r2SCAN": {"valence": -5.199, "conduction": -2.913}, "HSE06": {"valence": -5.583, "conduction": -2.824}, "HSE06_with_spin_orbit_shift": {"valence": -5.598, "conduction": -2.868}}, "edges_in_this_cell's_zone": ["Γ", "K"], "gap_eV": 2.73, "least_direct_gap_eV": 2.76, "vacuum_rise_from_far_to_facing_side_eV": 0.0, "before_relaxing": {"symbols": ["N", "Si", "N", "W", "N", "Si", "N"], "cell": [[2.9484, 0.0, 0.0], [-1.4742, 2.553389, 0.0], [0.0, 0.0, 21.318539]], "positions": [[1.4742, 0.85113, 7.0], [0.0, 1.70226, 7.643982], [0.0, 1.70226, 9.463982], [0.0, 0.0, 10.659269], [0.0, 1.70226, 11.854557], [0.0, 1.70226, 13.674557], [1.4742, 0.85113, 14.318539]]}, "relaxed": {"symbols": ["N", "Si", "N", "W", "N", "Si", "N"], "cell": [[2.895136, 0.0, 0.0], [-1.447568, 2.507261, 0.0], [0.0, 0.0, 20.969224]], "positions": [[1.447568, 0.835754, 7.0], [0.0, 1.671507, 7.492922], [0.0, 1.671507, 9.227917], [0.0, -0.0, 10.484612], [0.0, 1.671507, 11.741307], [0.0, 1.671507, 13.476302], [1.447568, 0.835754, 13.969224]]}}, "second": {"name": "Sb2Te3", "formula": "Sb2Te3", "structure_type": "five planes, like Bi₂Te₃", "edges_against_the_facing_vacuum_eV": {"r2SCAN": {"valence": -5.108, "conduction": -4.169}, "HSE06": {"valence": -5.252, "conduction": -4.156}, "HSE06_with_spin_orbit_shift": {"valence": -5.186, "conduction": -4.468}}, "edges_in_this_cell's_zone": ["0.35 Å⁻¹ from Γ", "Γ"], "gap_eV": 0.718, "least_direct_gap_eV": 0.953, "vacuum_rise_from_far_to_facing_side_eV": 0.0, "before_relaxing": {"symbols": ["Te", "Sb", "Te", "Sb", "Te"], "cell": [[4.245, 0.0, 0.0], [-2.1225, 3.676278, 0.0], [0.0, 0.0, 19.66]], "positions": [[0.0, 0.0, 7.0], [0.0, 2.450852, 8.415], [2.1225, 1.225426, 9.83], [0.0, 0.0, 11.245], [0.0, 2.450852, 12.66]]}, "relaxed": {"symbols": ["Te", "Sb", "Te", "Sb", "Te"], "cell": [[4.262789, 0.0, 0.0], [-2.131394, 3.691684, 0.0], [0.0, 0.0, 21.381159]], "positions": [[0.0, 0.0, 7.0], [0.0, 2.461122, 8.701821], [2.131394, 1.230561, 10.690579], [-0.0, 0.0, 12.679337], [0.0, 2.461122, 14.381159]]}}, "alignment": "type I, with both carriers lowest in Sb₂Te₃", "barriers_from_first_into_second_eV": {"electron": -1.456, "hole": -0.557}, "stack": {"principal_strains": [[-0.0092, -0.0092], [0.0094, 0.0094]], "spacing_A": 3.541, "rigid_binding_meV_per_A2": 16.37, "rise_of_second_sheet_by_the_dipole_eV": 0.144, "before_relaxing": {"symbols": ["N", "Si", "N", "W", "N", "Si", "N", "N", "Si", "N", "W", "N", "Si", "N", "N", "Si", "N", "W", "N", "Si", "N", "N", "Si", "N", "W", "N", "Si", "N", "N", "Si", "N", "W", "N", "Si", "N", "N", "Si", "N", "W", "N", "Si", "N", "N", "Si", "N", "W", "N", "Si", "N", "N", "Si", "N", "W", "N", "Si", "N", "N", "Si", "N", "W", "N", "Si", "N", "Te", "Sb", "Te", "Sb", "Te", "Te", "Sb", "Te", "Sb", "Te", "Te", "Sb", "Te", "Sb", "Te", "Te", "Sb", "Te", "Sb", "Te"], "cell": [[8.605864, 0.0, 0.0], [-4.302933, 7.452897, 0.0], [0.0, 0.0, 31.635383]], "positions": [[1.434311, 0.8281, 7.0], [-0.0, 1.656199, 7.492922], [-0.0, 1.656199, 9.227917], [0.0, 0.0, 10.484612], [-0.0, 1.656199, 11.741307], [-0.0, 1.656199, 13.476302], [1.434311, 0.8281, 13.969224], [-0.0, 3.312399, 7.0], [-1.434311, 4.140498, 7.492922], [-1.434311, 4.140498, 9.227917], [-1.434311, 2.484299, 10.484612], [-1.434311, 4.140498, 11.741307], [-1.434311, 4.140498, 13.476302], [-0.0, 3.312399, 13.969224], [-1.434311, 5.796698, 7.0], [-2.868622, 6.624797, 7.492922], [-2.868622, 6.624797, 9.227917], [-2.868622, 4.968598, 10.484612], [-2.868622, 6.624797, 11.741307], [-2.868622, 6.624797, 13.476302], [-1.434311, 5.796698, 13.969224], [4.302932, 0.8281, 7.0], [2.868621, 1.656199, 7.492922], [2.868621, 1.656199, 9.227917], [2.868621, 0.0, 10.484612], [2.868621, 1.656199, 11.741307], [2.868621, 1.656199, 13.476302], [4.302932, 0.8281, 13.969224], [2.868621, 3.312399, 7.0], [1.43431, 4.140498, 7.492922], [1.43431, 4.140498, 9.227917], [1.43431, 2.484299, 10.484612], [1.43431, 4.140498, 11.741307], [1.43431, 4.140498, 13.476302], [2.868621, 3.312399, 13.969224], [1.43431, 5.796698, 7.0], [-1e-06, 6.624797, 7.492922], [-1e-06, 6.624797, 9.227917], [-0.0, 4.968598, 10.484612], [-1e-06, 6.624797, 11.741307], [-1e-06, 6.624797, 13.476302], [1.43431, 5.796698, 13.969224], [7.171553, 0.8281, 7.0], [5.737243, 1.656199, 7.492922], [5.737243, 1.656199, 9.227917], [5.737243, 0.0, 10.484612], [5.737243, 1.656199, 11.741307], [5.737243, 1.656199, 13.476302], [7.171553, 0.8281, 13.969224], [5.737243, 3.312399, 7.0], [4.302932, 4.140498, 7.492922], [4.302932, 4.140498, 9.227917], [4.302932, 2.484299, 10.484612], [4.302932, 4.140498, 11.741307], [4.302932, 4.140498, 13.476302], [5.737243, 3.312399, 13.969224], [4.302932, 5.796698, 7.0], [2.868621, 6.624797, 7.492922], [2.868621, 6.624797, 9.227917], [2.868621, 4.968598, 10.484612], [2.868621, 6.624797, 11.741307], [2.868621, 6.624797, 13.476302], [4.302932, 5.796698, 13.969224], [-1.841466, 3.896448, 24.635383], [0.309999, 2.6543, 22.933562], [6.764398, 1.41215, 20.944804], [-1.841466, 3.896448, 18.956046], [0.309999, 2.6543, 17.254224], [2.461466, 3.896448, 24.635383], [4.612931, 2.6543, 22.933562], [2.461466, 1.41215, 20.944804], [2.461466, 3.896448, 18.956046], [4.612931, 2.6543, 17.254224], [0.31, 0.17, 24.635383], [-1.841467, 6.380748, 22.933562], [4.612932, 5.138599, 20.944804], [0.31, 0.17, 18.956046], [-1.841467, 6.380748, 17.254224], [4.612932, 0.17, 24.635383], [2.461465, 6.380748, 22.933562], [0.31, 5.138599, 20.944804], [4.612932, 0.17, 18.956046], [2.461465, 6.380748, 17.254224]]}, "relaxed": {"symbols": ["N", "Si", "N", "W", "N", "Si", "N", "N", "Si", "N", "W", "N", "Si", "N", "N", "Si", "N", "W", "N", "Si", "N", "N", "Si", "N", "W", "N", "Si", "N", "N", "Si", "N", "W", "N", "Si", "N", "N", "Si", "N", "W", "N", "Si", "N", "N", "Si", "N", "W", "N", "Si", "N", "N", "Si", "N", "W", "N", "Si", "N", "N", "Si", "N", "W", "N", "Si", "N", "Te", "Sb", "Te", "Sb", "Te", "Te", "Sb", "Te", "Sb", "Te", "Te", "Sb", "Te", "Sb", "Te", "Te", "Sb", "Te", "Sb", "Te"], "cell": [[8.605864, 0.0, 0.0], [-4.302933, 7.452897, 0.0], [0.0, 0.0, 31.885324]], "positions": [[1.434301, 0.828114, 7.000088], [-1.8e-05, 1.656181, 7.502539], [3.7e-05, 1.655965, 9.235002], [-0.00017, -7.9e-05, 10.500055], [-9.5e-05, 1.655321, 11.764355], [-0.000112, 1.655817, 13.497013], [1.434147, 0.827976, 14.001703], [-9e-06, 3.312367, 7.000043], [-1.434376, 4.140484, 7.502253], [-1.434532, 4.140373, 9.234497], [-1.43446, 2.483715, 10.499432], [-1.434809, 4.140219, 11.760296], [-1.434484, 4.140424, 13.490436], [-0.000811, 3.313878, 13.989104], [-1.434361, 5.796735, 7.000035], [-2.868672, 6.624819, 7.502539], [-2.868814, 6.624952, 9.234992], [-2.869211, 4.968767, 10.499422], [-2.869444, 6.625189, 11.76429], [-2.868984, 6.624888, 13.496919], [-1.433442, 5.795288, 13.988884], [4.302882, 0.828146, 7.000014], [2.868614, 1.656207, 7.502547], [2.868685, 1.656245, 9.235204], [2.868424, 0.000223, 10.499923], [2.868578, 1.656195, 11.765742], [2.868515, 1.65614, 13.49898], [4.302959, 0.826969, 14.001218], [2.868618, 3.312362, 7.0], [1.43433, 4.140478, 7.50238], [1.434598, 4.140361, 9.234759], [1.434385, 2.484038, 10.499937], [1.435017, 4.14046, 11.762402], [1.434463, 4.14054, 13.493971], [2.867674, 3.312996, 14.001302], [1.434306, 5.796714, 7.000095], [-2.8e-05, 6.624865, 7.502362], [2.3e-05, 6.625119, 9.234747], [0.000142, 4.96868, 10.498394], [0.00031, 6.625457, 11.762359], [9.5e-05, 6.624915, 13.493907], [1.432638, 5.795756, 13.995052], [7.171493, 0.828101, 7.000059], [5.737152, 1.656197, 7.502553], [5.737009, 1.656115, 9.235128], [5.737492, 9.5e-05, 10.49998], [5.737321, 1.655838, 11.765181], [5.737365, 1.656016, 13.498167], [7.17161, 0.828747, 14.002633], [5.737145, 3.312364, 7.000081], [4.302874, 4.140465, 7.50255], [4.302734, 4.140345, 9.235129], [4.302858, 2.484266, 10.500599], [4.30264, 4.14076, 11.765169], [4.302831, 4.140704, 13.498128], [5.738884, 3.313369, 13.996479], [4.302885, 5.796672, 7.00007], [2.868599, 6.6248, 7.50264], [2.868659, 6.624822, 9.235161], [2.868808, 4.96878, 10.499986], [2.868994, 6.625041, 11.765864], [2.868737, 6.624875, 13.499462], [4.303544, 5.796439, 14.00253], [-1.841171, 3.89666, 24.885324], [0.310022, 2.654856, 23.195883], [6.763608, 1.413093, 21.212195], [-1.842912, 3.895617, 19.230856], [0.312035, 2.649173, 17.53949], [2.461202, 3.896543, 24.885289], [4.61313, 2.654458, 23.194022], [2.462913, 1.412879, 21.211878], [2.462648, 3.895144, 19.230773], [4.61173, 2.653384, 17.537459], [0.309777, 0.169924, 24.885048], [-1.841019, 6.380552, 23.195872], [4.613409, 5.137213, 21.21216], [0.310226, 0.170196, 19.229], [-1.844699, 6.384794, 17.539561], [4.612833, 0.169787, 24.885262], [2.461266, 6.380677, 23.196384], [0.310009, 5.138436, 21.211629], [4.612396, 0.171767, 19.230767], [2.465723, 6.383066, 17.537835]]}}, "notes_on_the_results": {"warnings": ["One barrier is too near zero for this method to settle the type of alignment."]}, "run_times": ["r²SCAN+rVV10 relaxation of a free sheet in VASP, on 11×11 k-points (7 atoms): 219 s on 16 vCPUs (AMD EPYC).", "r²SCAN and HSE06 bands of a free sheet in VASP, on 18×18 k-points (7 atoms): 476 s on 16 vCPUs (Intel Xeon).", "r²SCAN bands of a free sheet with spin–orbit coupling in VASP, on 36×36 k-points (7 atoms): 925 s on 16 vCPUs (AMD EPYC).", "r²SCAN+rVV10 relaxation of a free sheet in VASP, on 8×8 k-points (5 atoms): 645 s on 16 vCPUs (Intel Xeon).", "r²SCAN and HSE06 bands of a free sheet in VASP, on 12×12 k-points (5 atoms): 214 s on 16 vCPUs (Intel Xeon).", "r²SCAN bands of a free sheet with spin–orbit coupling in VASP, on 24×24 k-points (5 atoms): 425 s on 16 vCPUs (AMD EPYC).", "r²SCAN+rVV10 search for the stack's spacing in VASP, on 3×3 k-points (83 atoms): 1,001 s on 16 vCPUs (AMD EPYC).", "r²SCAN+rVV10 relaxation of the stack in VASP, on 3×3 k-points (83 atoms): 2,796 s on 16 vCPUs (AMD EPYC).", "r²SCAN+rVV10 energy and dipole of the stack in VASP, on 3×3 k-points (83 atoms): 2,199 s on 16 vCPUs (Intel Xeon).", "r²SCAN+rVV10 energy and dipole of the stack's lower sheet in VASP, on 3×3 k-points (63 atoms): 836 s on 16 vCPUs (AMD EPYC).", "r²SCAN+rVV10 energy and dipole of the stack's upper sheet in VASP, on 3×3 k-points (20 atoms): 598 s on 16 vCPUs (AMD EPYC)."]}